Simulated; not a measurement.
{"formula": "Tl5Hg2I4Br5", "space_group": "I4/mcm", "property": "lattice thermal conductivity", "of": {"temperature_K": 300}, "method": {"name": "the phonons' Boltzmann equation with three-phonon, four-phonon and isotope scattering, and wave-like tunnelling between branches, on forces from r²SCAN+rVV10", "program": "The DFT code, phono3py 4.13 and FourPhonon 1.3, with our own scripts for the force constants", "known_error": "In our tests near 300 K, some in PBEsol, crystals that were too anharmonic for this method or had imaginary modes came out at 0.3 to 4 times the measured value."}, "notes": ["An element's sites are numbered in the order in which the structure lists them.", "Wavevectors q are in the reciprocal axes of the conventional cell.", "The vibrations are calculated without spin–orbit coupling, which can shift them with such heavy atoms.", "The remaining notes are on the crystal's structure and ground state.", "Without spin–orbit coupling, the gap in r²SCAN+rVV10 of a halide of Tl or Pb is typically about 10% too narrow.", "With spin–orbit coupling a gap in r²SCAN+rVV10 is usually too narrow, so it needn't be nearer the real one than the gap without."], "caution": "Some of these results are doubtful; see the notes after them.", "structure": {"cell": {"a": 8.524, "c": 30.334}, "sites": [["Tl", "4a", 0, 0, 0.25], ["Tl", "8f", 0, 0, 0.1084], ["Tl", "8h", 0.148, 0.648, 0], ["Hg", "8g", 0, 0.5, 0.1408], ["I", "16l", 0.1927, 0.6927, 0.1891], ["Br", "4c", 0, 0, 0], ["Br", "16l", 0.1583, 0.6583, 0.425]], "relaxed_in": "r²SCAN+rVV10", "starting_structure": "a measured one from the Crystallography Open Database"}, "values": {"conductivity_W_per_m_K": null}, "ground_state": {"method": "r²SCAN+rVV10", "program": "dft", "energy_above_hull_meV_per_atom": 0, "magnetic_order": "none"}, "notes_on_the_results": {"notes": ["The conductivity isn't settled, since at 300 K the calculated widths of its phonons are on average 13.3% of their frequencies, and we trust this perturbation theory only up to 8%. The fitted force constants give no imaginary phonon.", "The solution itself came to 0.20 W/(m K), as a mean over directions. That and the figures below may be far off, and count as no values. In our tests, crystals that were too anharmonic mostly came out at 0.4 to 0.9 times their measured conductivities, but CuI at 4 times. The force constants were fitted to the forces in 46 randomly displaced supercells, with Born charges found by perturbation theory with r²SCAN.", "By direction, the solution came to 0.21 W/(m K) in the plane of a and b, and 0.17 along c.", "The heat capacity is 1.19 MJ/(m³ K). In displacements as large as classical thermal motion's, the cubic forces are 28% of the harmonic ones. The strongest bonds set that figure, which says little of a loosely held atom. Over all the modes, most of which carry little heat, the phonons' widths are on average 13.3% of their frequencies. Four-phonon collisions make 25% of the scattering of those that carry the heat.", "Half of the heat is carried by phonons below 16 cm⁻¹, and nine tenths below 42, in a spectrum that reaches 151 and whose widest gap runs from 104 to 113. Half is carried by free paths of over 6.2 nm, in modes that hold 0.53% of the heat capacity. Half is carried by phonons that are faster than 0.90 km/s, and half by those that live longer than 7.0 ps. These medians follow whichever modes still carry the heat, so more scattering can raise them.", "By frequency, in steps of 10 cm⁻¹ from zero, the shares of the heat are 30, 42, 12, 5, 5 and 2%, with 5% above 60. By branch, counted from the lowest at each wavevector, the first 6 carry 23, 24, 22, 3, 2 and 1%, and the other 90 together 26%.", "These are the 8 modes with the largest shares of the heat on this mesh of 150 wavevectors, each with its number of equivalent wavevectors, its frequency, speed and lifetime, and their joint share: branch 3 at q = (0, 0, 1/3), ×2, 8 cm⁻¹, 2.1 km/s, 43 ps, 8.2%; branch 3 at q = (1/5, 0, 0), ×4, 16 cm⁻¹, 1.9 km/s, 8.2 ps, 7.6%; branch 2 at q = (1/5, 0, 1/3), ×8, 10 cm⁻¹, 1.0 km/s, 12 ps, 5.1%; branch 1 at q = (1/5, 0, 1/3), ×8, 8 cm⁻¹, 0.89 km/s, 14 ps, 4.8%; branch 2 at q = (1/5, 0, 0), ×4, 9 cm⁻¹, 1.0 km/s, 13 ps, 3.6%; branch 1 at q = (1/5, 0, 2/3), ×8, 10 cm⁻¹, 0.86 km/s, 14 ps, 3.3%; branch 3 at q = (1/5, 0, 1/3), ×8, 16 cm⁻¹, 1.2 km/s, 5.0 ps, 3.2%; branch 1 at q = (1/5, 0, 0), ×4, 8 cm⁻¹, 0.91 km/s, 12 ps, 2.6%. The modes nearest Γ also stand for the longer waves that the mesh misses, so their shares, and those of the lowest frequencies, depend on the mesh. The four-phonon rates are sampled at random, so the lifetime and share of a mode that is scattered mostly that way can be far off.", "It would be 16% higher without four-phonon scattering, the same with one isotope of each element, and the same by relaxation times. Tunnelling between modes gives 55% of it, or 0.11 W/(m K), which is left out of the shares of the heat above. Our own correction for the longest sound waves, which phono3py's mesh samples poorly, gives 5% of the conductivity. In grains of 100 nm, whose walls scatter every phonon, it is 0.19 W/(m K), or 95% as much. That includes 0.11 W/(m K) of tunnelling, which was calculated again with the walls' scattering added to the modes' widths. Of the heat in those grains, tunnelling aside, half is carried below 16 cm⁻¹ and nine tenths below 44, and the lowest three branches carry 65%. With tunnelling, the conductivity within such a grain is 0.20 W/(m K) along a, 0.20 along b and 0.16 along c. Tunnelling isn't calculated again for the mean values without four-phonon scattering and with one isotope of each element, but is held at 0.11 W/(m K).", "By the fitted force constants, the lowest optical mode at Γ is 17 cm⁻¹, moving the atoms mostly perpendicular to c, with 53% of its kinetic energy on Tl (32% on Tl1 and 12% on Tl2), 27% on Hg and 16% on I; and the lowest mode of the waves that double the cell, at the zone-boundary point q = (0, 0, 1), is 9 cm⁻¹, moving the atoms mostly perpendicular to c, with 50% of its kinetic energy on Tl (26% on Tl3 and 24% on Tl2), 22% on Br (17% on Br2) and 20% on Hg. Under 40 cm⁻¹ the fit can be off by tens of cm⁻¹, and can hide a weak instability. A mode can be low because its atoms are heavy, so these shares needn't show which atom is held most loosely.", "At 300 K its phonons are strongly damped. Heat then also shifts their frequencies, which is left out, and can change the value by a third or more.", "A separate calculation of its harmonic spectrum, by frozen waves, found no imaginary mode at its own wavevectors.", "The remaining notes are on the crystal's structure and ground state.", "The ground state's band edges weren't searched for again with spin–orbit coupling, so its gap with that may be too wide."]}, "run_times": {"this_property": ["Drawing of randomly displaced supercells: 2 s on 4 vCPUs (AMD EPYC).", "r²SCAN+rVV10 single point, 50 runs: from 14 s (96 atoms, 2 k-points) to 2.1 min (128 atoms, 2 k-points) on 16 vCPUs, summing to 40 min.", "r²SCAN DFPT permittivity and Born charges with their ground state (32 atoms, 25 k-points, further k-points of its own for the field's response): 2.0 min on 16 vCPUs (Intel Xeon).", "phono3py and FourPhonon, phonon Boltzmann transport with three-phonon scattering and randomly sampled four-phonon processes, after a fit of force constants to given forces (32 atoms, 150 three-phonon q-points): 3.8 min on 16 vCPUs (Intel Xeon).", "Together these used 12 vCPU-hours."]}}